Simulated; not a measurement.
{"formula": "CuO", "space_group": "P4_2/mmc", "property": "the optical frequencies, with the atoms that move in each", "method": {"name": "lattice dynamics at Γ, starting from the crystal as relaxed in vdW-DF-cx", "program": "VASP 6.6.1", "run_in": "vdW-DF-cx", "as_run": ["VASP calculated the vibrations at Γ from displacements in vdW-DF-cx, for the relaxed crystal."], "in_general": "The harmonic frequencies at the zone centre of the primitive cell are calculated in the ground state's own method and magnetic order, for a metal or an insulator. They leave out the longitudinal shift, anharmonicity and the rest of the zone, so they can't show that a crystal is stable. Against 15 or more crystals' measurements, r²SCAN's and HSE06's highest frequency was typically 2 or 3% off, more if soft. Our DFT code gives the force constants, or VASP the forces on displaced atoms, from which our own scripts take them. The scripts impose the crystal's symmetry and the acoustic sum rule, and find the modes."}, "notes": ["VASP calculated the vibrations at Γ from displacements in vdW-DF-cx, for the relaxed crystal."], "structure": {"cell": {"a": 2.901, "c": 5.133}, "sites": [["Cu", "2c", 0, 0.5, 0], ["O", "2e", 0, 0, 0.25]], "relaxed_in": "vdW-DF-cx", "starting_structure": "a measured one from the Crystallography Open Database"}, "values": {"lowest_optical_vibration_at_Γ_in_cm⁻¹": 171, "highest_vibration_at_Γ_without_the_longitudinal_shift_in_cm⁻¹": 532}, "notes_on_the_results": {"notes": ["Optical vibrations at Γ in cm⁻¹, each with the element that has the largest share of its kinetic energy: 171 (×2, 93% Cu), 293 (100% Cu), 307 (×2, 100% O), 474 (×2, 73% O), 513 (80% O), 532 (100% O).", "Each element's frequency in cm⁻¹, if one of its atoms moved in every primitive cell, all in step, with the other atoms held, as a root mean square over sites and directions: Cu 228 and O 411. That leaves out the forces between an atom and its own copies, the nearest 2.9 Å away, so an atom that moved alone could be far faster. The root mean square of all the frequencies at Γ, with the three acoustic ones as zero, is 333 cm⁻¹."]}, "run_times": {"this_calculation": ["VASP, vdW-DF-cx forces in one displaced cell for Γ phonons, 8 runs (4 atoms, 4,608 k-points): 3.6 to 13 min each on 16 vCPUs (AMD EPYC), summing to 66 min."]}}